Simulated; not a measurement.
{"formula": "HgCl", "space_group": "I4/mmm", "property": "the band gap in LAK, TASK, mTASK or HLE17, semilocal stand-ins for a hybrid", "method": {"name": "a meta-GGA made for gaps, starting from the crystal as relaxed in r²SCAN+rVV10", "program": "VASP 6.6.1", "settings": {"functional": "TASK"}, "run_in": "TASK", "in_general": "Each meta-GGA is self-consistent on the ground state's structure and magnetic order, without spin–orbit coupling. In our tests against measured gaps, mean errors for s–p semiconductors and wide-gap insulators were: TASK +0.1 and −0.5 eV, mTASK +0.4 and +0.5, LAK −0.2 and −2.4, HLE17 −0.3 and −1.7, and r²SCAN −0.6 and −2.5. All were low for oxides with empty d shells, and TASK averaged −0.7 in oxides and fluorides. VASP gives the levels, and our own scripts find the band edges. Any check in GPAW calls Libxc through a wrapper of our own for LAK and HLE17, and makes some of its PAW files afresh."}, "values": {"band_gap_in_TASK_in_eV": 3.31, "excess_of_the_least_direct_gap_over_the_band_gap_in_TASK_in_eV": 0.68}, "structure": {"cell": {"a": 4.411, "c": 11.014}, "sites": [["Hg", "4e", 0, 0, 0.1161], ["Cl", "4e", 0, 0, 0.3389]], "relaxed_in": "r²SCAN+rVV10", "starting_structure": "a measured one from the Crystallography Open Database"}, "notes_on_the_results": {"notes": ["Band gap in TASK, by VASP, on the structure that r²SCAN+rVV10 gave: 3.31 eV, indirect, from the zone-boundary point k = (0.5, 0, 0.5) to a point near k = (0, 0, 0.67). The least direct gap is 3.99 eV, at a point near k = (0, 0, 0.85). Here k is in the reciprocal axes of the conventional cell.", "Band gap in r²SCAN+rVV10 itself, by our DFT code in the ground state: 2.67 eV, indirect, from the zone-boundary point k = (0.5, 0, 0.5) to a point near k = (0.02, 0.02, 0.64)."]}, "run_times": {"this_calculation": ["VASP, TASK ground state and band-edge search (4 atoms, 75 k-points): 69 s on 16 vCPUs (AMD EPYC)."]}}